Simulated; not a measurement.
{"formula": "Ag2TiF6", "space_group": "P4_2/mnm", "property": "point defect", "of": {"defect": "interstitial Ag"}, "method": {"name": "r²SCAN supercell at one k-point, searched from several starting structures in PBEsol, corrected for its size, and set against HSE06's band edges", "program": "VASP 6.6.1, with our DFT code for the band edges and the permittivity, and pydefect 0.10.1 for the correction"}, "notes": ["Charges from +3 to −1 were calculated, in a supercell of 72 atoms whose images lie 10.4 Å apart. There, at one mean-value k-point, away from Γ, VASP relaxed ten defect structures with PBEsol, and then, with r²SCAN, the best at each charge that the defect held. A relaxation stops, often at its first step in the second functional, once it is predicted to gain under 4 meV more in the first or 8 meV in the second, and that gain is counted. One that runs out of steps may have up to 50 meV left. The size correction (after Kumagai and Oba) uses a static permittivity of 7.8 to 8.9 by axis.", "Each charge's spin was chosen at a k-point that splits degenerate levels, and in PBEsol unless another came close there, so a higher one may be the true one. Only its likeliest places were calculated, so a lower one may have been missed. Only the nearest neighbours are listed, so longer bonds may be left out.", "The remaining notes are on the crystal's structure and ground state.", "r²SCAN puts Cu's and Ag's filled d levels too high, so such a compound's gap is typically 1 to 2 eV too narrow, and can close."], "caution": "Some of these results are doubtful; see the notes after them.", "values": {"stable_charges": null, "transition_levels": null, "formation_energy_with_fermi_level_at_valence_band_top_eV": null, "formation_energy_with_fermi_level_in_mid_gap_eV": null}, "structure": {"cell": {"a": 5.188, "c": 10.321}, "sites": [["Ag", "4e", 0, 0, 0.3406], ["Ti", "2a", 0, 0, 0], ["F", "4f", 0.2548, 0.2548, 0], ["F", "8j", 0.3226, 0.3226, 0.3683]], "relaxed_in": "r²SCAN", "starting_structure": "a calculated one from the Alexandria database"}, "ground_state": {"method": "r²SCAN", "program": "our DFT code", "energy_above_hull_meV_per_atom": 11, "magnetic_order": "none"}, "notes_on_the_results": {"notes": ["The band edges are HSE06's, by our DFT code, 4.2 eV apart. Aligned by the mean electrostatic potential, HSE06's valence-band top lies 1.02 eV below r²SCAN's, and its conduction-band bottom 0.68 eV above r²SCAN's, whose gap is 2.52 eV with the supercell's settings. Unless it is said below, a deep level stays put while those edges move, so its depth changes by that edge's shift.", "The defect's levels aren't settled, since at a charge of +1 and −1 the whole cell rearranged. Started from the same rearrangement, the perfect supercell gains nothing that matters in PBEsol, so the rearrangement is the defect's own, and reaches too far for this cell.", "The study goes on without counting those runs of the defect, so none of the numbers below is settled. That leaves no calculated state at a charge of +1 and −1, though one there may be stable. It may lie far lower, so any formation energy below may be far too high, and any charge beyond those that were calculated is a guess. The states that are counted give no level in the gap.", "At a charge of 0, with one unpaired electron and 31% of the atoms' spin on one Ag, it has 8 F at 2.68 to 3.00 Å and 4 Ag at 2.78 Å.", "Formation energy, not settled: 1.69 eV with the Fermi level in mid-gap (1.69 eV at the valence-band top and 1.69 eV at the conduction-band bottom), under the conditions of growth that favour the defect most, with a chemical potential, counted from the element at 0 K, of 0.00 eV for Ag, in equilibrium with elemental Ag. Under the conditions that favour it least, it costs 1.16 eV more.", "At a charge of −1 at least one starting structure didn't settle, or rearranged the whole cell, and is left out. Where Ag has a partly filled d or f shell, its levels are less sure, since r²SCAN misplaces such a shell.", "These further numbers aren't settled. States at a charge of +1 and −1 aren't counted, since the whole cell rearranged. If they are counted, then by r²SCAN's own states, at +1, 0 and −1, (+1/−1) lies 1.42 eV below the conduction-band bottom. The formation energy in mid-gap is then 0.48 eV, under the conditions of growth that favour the defect most.", "The remaining notes are on the crystal's structure and ground state.", "The crystal lies 11 meV per atom above another structure of this formula, one built by analogy with a form of Li₂HfF₆, in space group P-31m."], "on_the_method": {"known_error": "This sort of defect wasn't checked systematically, but donors' levels deeper than 0.1 eV were 0.4 eV from measured ones on average, and anion vacancies' 0.6 eV; formation energies were 0.5 eV off for Schottky and Frenkel pairs, nearly all in halides, and a like calculation of neutral oxygen vacancies was 0.8 eV off."}}, "run_times": {"this_property": ["Our DFT code, r²SCAN single point, 2 runs (18 atoms): 8 s (36 k-points) and 12 s (150 k-points) on 4 vCPUs (Intel Xeon).", "Our DFT code, HSE06 single point with band energies (18 atoms, 75 k-points, bands at 1 k-point): 80 s on 16 vCPUs (Intel Xeon).", "Our DFT code, r²SCAN single point with band energies (18 atoms, 64 k-points, bands at 4 k-points): 11 s on 4 vCPUs (Intel Xeon).", "Our DFT code, r²SCAN DFPT Γ-point phonons, permittivity and Born charges with their ground state (18 atoms, 64 k-points, further k-points of its own for the field's response): 52 s on 16 vCPUs (AMD EPYC).", "pydefect, finite-size charge corrections, 11 runs: 2 to 4 s each on 4 vCPUs (AMD EPYC), summing to 30 s.", "Its runs, timed or not, include those on the perfect crystal, and any on an element, but not those behind its hull of competing phases."]}}